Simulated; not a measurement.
{"formula": "Hf3Fe2Ag", "space_group": "P4/mmm", "property": "magnetic moments under pressure", "method": {"name": "r²SCAN, from cells of slightly less and more volume with the shape and atoms relaxed, at 0 K", "program": "dft", "known_error": "In our tests of r²SCAN on three strongly magnetic metals, the net moment's fall with pressure was within 12% of the measured one in two of them, but three times too small in YFe₂, and in 29 crystals whose d ln m/d ln V was 1 or more, another meta-GGA found no magnetic order in half, and typically differed by a factor of two in the rest."}, "notes": ["The values leave out spin–orbit coupling.", "The remaining notes are on the crystal's structure and ground state.", "r²SCAN puts the magnetic metals Cr, Fe and Co too low in energy beside many of their compounds, so one that has been made can seem unstable, most of all where that element is among its competing phases.", "r²SCAN can give a metal moments that are too large, or that the real one lacks, and can choose the wrong order."], "values": {"log_moment_slope_with_log_volume": 2.32, "hydrostatic_bulk_modulus_GPa": 132}, "structure": {"cell": {"a": 3.17, "c": 10.198}, "sites": [["Hf", "1a", 0, 0, 0], ["Hf", "2g", 0, 0, 0.3038], ["Fe", "2h", 0.5, 0.5, 0.16], ["Ag", "1d", 0.5, 0.5, 0.5]], "relaxed_in": "r²SCAN", "starting_structure": "a calculated one from the Alexandria database"}, "ground_state": {"method": "r²SCAN", "program": "dft", "energy_above_hull_meV_per_atom": 89, "magnetic_order": "antiferromagnetic"}, "notes_on_the_results": {"notes": ["With 2% less and more volume (steps of 0.02 in ln V), and the shape and atoms relaxed, in the same magnetic order, the pressure changes by +2.75 and −2.52 GPa, which is a bulk modulus of 132 GPa. Each 1% of volume changes a by 0.33% and c by 0.34%.", "The integral of the spin density's size, which is 0.78 μB per atom, changes by −4.62% when squeezed and by +4.66% when stretched, so d ln m/d ln V is 2.32."]}, "run_times": {"this_property": ["r²SCAN relaxation in a fixed cell, 5 runs (12 atoms, 484 k-points, spin-polarised): from 64 s (1 step) to 2.4 min (4 steps) on 16 vCPUs, summing to 8.1 min."]}}